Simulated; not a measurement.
{"title": "The resistivity that dilute Ga adds to Ru", "method": "Plane-wave PAW DFT in our DFT code, at 570 eV with a Fermi–Dirac smearing of 0.1 eV. In a small cell of 72 sites, r²SCAN relaxed each defect from one or more shaken starts with no symmetry, and the lowest end was searched for lower electronic and magnetic states in each functional but LAK, which is run without spin, and only where r²SCAN finds no moment. A moment that gains under 0.01 eV is dropped. That form, and up to two within 0.2 eV of it, were then relaxed with their symmetry held in a large cell of 216 sites at the crystal's own lattice, which chose between them. The resistivity is that of a lone defect in the infinite metal, to all orders in the large cell's self-consistent potential (on 4×4×4 k-points), and is averaged over its equivalent sites and orientations. One at.% is one defect for each 100 of the crystal's atoms. PBEsol, RPBE and LAK take the same structure, scaled to their own volume of the crystal. It's the cold, dilute limit, with no phonons, clusters or Kondo effect, and with no spin–orbit coupling unless that is named.", "our tests": "In our r²SCAN tests on about ten symmetric defects in six good metals, a denser mesh or a smearing of 0.04 eV changed the resistivity by at most 2%, and a cell of half the size by at most 4% (or 5% for one very weak scatterer). On 28 impurities' places, about twice as many fresh starts of the same kinds found nothing lower by more than about 0.01 eV, but other kinds of start often did. The functionals' spread is no bound on the error. Where H, B, C, N, O, F, P, S, Cl or Ar stands for a host atom, it was also searched from farther off that site. That found a lower form or pair at about one site in five, as their records say. Other guests had that search only in a few roomy hosts. About 600 of the searched sites also had a wider search in VASP, which led to a still lower form or pair at about 4% of them, so some of the rest probably have one too.", "lab check": "This method passed its lab check on elemental metals. The main method differed from the measured residual resistivities of 67 solutes and vacancies, in 12 elemental metals, by 30% on average, where our limit for passing is 35%. The 6 vacancies were off by a factor of 1.6 on average (5 too high), and the 12 solutes in cobalt by a factor of 1.6 on average (11 too low). The worst was a magnetic solute, too low by a factor of 4.9 in r²SCAN, but within a quarter in three other functionals. The main method differed from 6 less certain values, among them Ru's only two, by a factor of 2.3 on average. We found no measurement for Rh, Ir or a compound.", "host": {"formula": "Ru", "structure": "hcp", "space group": "P6_3/mmc (194)", "a, b and c in r²SCAN, Å": [2.705, 2.705, 4.264]}, "defects": [{"defect": "Ga on the Ru site", "the added resistivity in the dilute limit, in µΩ·cm per at.%, as a mean over directions": {"r²SCAN": 7.12, "PBEsol": 7.17, "RPBE": 7.19, "LAK": 7.18}, "the methods' range, as % of their mean": 1, "that resistivity along each axis, in r²SCAN": {"a": 7.57, "c": 6.23}, "that resistivity from the small cell, in r²SCAN": {"relaxed": 7.12, "with the host's atoms left on their sites": 7.12}, "the relaxed defect, in r²SCAN": {"nearest atoms' distances from it, Å (and those of their sites in the perfect crystal)": ["6 Ru at 2.67 (2.64)", "6 Ru at 2.73 (2.70)"], "largest move of a host atom, Å": 0.03, "swelling of the crystal at a fixed number of sites, Å³, from the stress": 1.0, "Bader charge, e": 0.43}, "search": {"starts": 1}}], "series": ["The resistivity of Ga in place of an atom in conductors for wiring", "The resistivity of foreign atoms on the Ru site of Ru"], "structures, in r²SCAN": {"crystal": {"primitive vectors, Å": [[2.7045, 0.0, 0.0], [-1.3523, 2.3422, 0.0], [0.0, 0.0, 4.2635]], "atoms, Å": ["Ru 0 1.5615 1.0659", "Ru 1.3523 0.7807 3.1976"], "supercell, in primitive vectors": [[3, -3, 0], [-3, -6, 0], [0, 0, -4]]}, "Ga on the Ru site": {"place in the crystal, Å": [0.0, 1.561, 1.066], "nearest atoms, from there": ["Ga 0 0 0", "Ru 0 1.564 -2.165", "Ru 0 1.564 2.165", "Ru 1.354 -0.782 -2.165", "Ru 1.354 -0.782 2.165", "Ru -1.354 -0.782 -2.165", "Ru -1.354 -0.782 2.165", "Ru 2.726 0.008 0", "Ru 1.37 2.357 0", "Ru -1.37 2.357 0", "Ru 1.356 -2.365 0", "Ru -1.356 -2.365 0", "Ru -2.726 0.008 0", "Ru 2.704 1.561 -2.133", "Ru 2.704 1.561 2.133", "Ru 0 -3.123 -2.133", "Ru 0 -3.123 2.133", "Ru -2.704 1.561 -2.133", "Ru -2.704 1.561 2.133", "Ru 0 0 4.256", "Ru 0 0 -4.256"]}}, "run_times": ["r²SCAN relaxation of the perfect crystal in our DFT code (2 atoms): 9 s on 8 vCPUs (AMD EPYC).", "r²SCAN relaxations from several starts, without symmetry, in our DFT code (72 atoms): 778 s on 16 vCPUs (AMD EPYC).", "r²SCAN search for lower electronic states in our DFT code (72 atoms): 684 s on 16 vCPUs (AMD EPYC).", "PBEsol stresses of the perfect crystal, for its volume, in our DFT code (2 atoms): 14 s on 8 vCPUs (AMD EPYC).", "PBEsol search for lower electronic states in our DFT code (72 atoms): 425 s on 16 vCPUs (Intel Xeon).", "RPBE stresses of the perfect crystal, for its volume, in our DFT code (2 atoms): 15 s on 8 vCPUs (AMD EPYC).", "RPBE search for lower electronic states in our DFT code (72 atoms): 200 s on 16 vCPUs (AMD EPYC).", "r²SCAN relaxation in our DFT code (216 atoms): 421 s on 16 vCPUs (AMD EPYC).", "r²SCAN residual resistivity in our DFT code, in which at least one calculation stopped for want of memory: 1,683 s on 16 vCPUs (Intel Xeon).", "r²SCAN residual resistivity in our DFT code (216 atoms): 40 s on one H100.", "PBEsol residual resistivity in our DFT code (216 atoms): 580 s on 16 vCPUs (AMD EPYC).", "RPBE residual resistivity in our DFT code (216 atoms): 1,657 s on 16 vCPUs (Intel Xeon).", "LAK stresses of the perfect crystal, for its volume, in our DFT code (2 atoms): 19 s on 8 vCPUs (AMD EPYC).", "LAK residual resistivity in our DFT code, in which at least one calculation stopped for want of memory: 603 s on 16 vCPUs (AMD EPYC).", "LAK residual resistivity in our DFT code (216 atoms): 43 s on one H100.", "r²SCAN residual resistivity in our DFT code, 2 runs (72 atoms): 79 to 85 s each on 16 vCPUs (AMD EPYC).", "r²SCAN single point on the perfect supercell in our DFT code, 2 runs (72 to 216 atoms): 18 to 61 s each on 16 vCPUs (AMD EPYC).", "PBEsol single point on the perfect supercell in our DFT code (216 atoms): 57 s on 16 vCPUs (AMD EPYC).", "RPBE single point on the perfect supercell in our DFT code (216 atoms): 56 s on 16 vCPUs (AMD EPYC).", "r²SCAN stresses of the perfect crystal, for its volume, in our DFT code (2 atoms): 17 s on 8 vCPUs (AMD EPYC)."]}